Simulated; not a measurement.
{"formula": "ScMgZn11", "space_group": "C2/m", "property": "optical response and colour of a metal", "method": {"name": "r²SCAN", "program": "dft", "known_error": "In our tests on 21 metals, its reflectance near 633 nm missed the measured one by 4 percentage points in the median, but by 19 to 28 in copper, TiN and AuAl₂, and in an earlier test by 38 in VN."}, "notes": ["The spectrum is that of independent particles, without local fields or spin–orbit coupling. The free electrons' damping isn't calculated, but taken as 0.1 eV. The transitions between bands are smeared by 0.1 eV, and their lifetimes, which would smooth peaks and dips, are left out.", "A reflectance is a flat surface's at normal incidence, and the colour is that of its mirror reflection in daylight. They and ε are means over polarisations. The film is free-standing and has that mean ε, and the sunlight is AM1.5G. The sphere is far smaller than the wavelength, and a value for a range is a mean over photon energy.", "The lowest plasmon is taken as the first energy at which ε₁ rises through zero with an ε₂ under 2, or under 5 if that zero is sharp. The strongest peak of energy loss can lie far higher. Over 8 eV ε₁ often grazes zero, so the plasmon can be many eV wide, and another zero could have counted. Its energy hasn't been tested against measurement."], "structure": {"cell": {"a": 5.22, "b": 12.208, "c": 6.716, "beta": 112.34}, "sites": [["Sc", "2a", 0, 0, 0], ["Mg", "2c", 0, 0, 0.5], ["Zn", "2d", 0, 0.5, 0.5], ["Zn", "4e", 0.25, 0.25, 0], ["Zn", "8j", 0.0994, 0.3921, 0.2106], ["Zn", "8j", 0.1832, 0.179, 0.3472]], "relaxed_in": "r²SCAN", "starting_structure": "a calculated one from the Alexandria database"}, "values": {"unscreened_plasma_energy_of_free_electrons_eV": 5.34, "least_unscreened_plasma_energy_over_polarisations_eV": 4.62, "polarisation_of_plasmon_and_onset": "in the direction in which the crystal conducts best", "lowest_plasmon_eV": 12.48, "interband_onset_eV": null, "reflectance_percent": {"450 nm": 69, "550 nm": 68, "633 nm": 66, "650 nm": 65}, "permittivity_at_633_nm": {"ε1": -4.1, "ε2": 42}, "interband_ε2": {"0.5 eV": 79, "0.75 eV": 63, "1 eV": 53, "1.25 eV": 35, "1.5 eV": 34, "2 eV": 41, "3 eV": 20, "5 eV": 3.5}, "plasmonic_quality_−ε1/ε2_at_633_nm": 0.1, "colour_CIELAB": {"L*": 86, "a*": -1, "b*": -1, "C*": 1}, "sunlight_absorbed_by_an_opaque_piece_percent": 31, "daylight_through_a_10_nm_film_percent": 10, "width_of_hyperbolic_range_eV": 0.0, "absorption_of_a_small_sphere_in_water_um2_per_um3": {"400 to 700 nm": 8.1, "700 to 1350 nm": 3.6}, "mean_interband_ε2_from_800_to_2500_nm": 51}, "ground_state": {"method": "r²SCAN", "program": "dft", "energy_above_hull_meV_per_atom": 61, "magnetic_order": "none"}, "notes_on_the_results": {"notes": ["The free electrons' plasma energy is 5.34 eV (6.4 along a, 4.8 perpendicular to the ab plane and 4.6 along b). The plasmon is given for light polarised in the direction in which the crystal conducts best. With the transitions between bands, the lowest plasmon lies at 12.48 eV, where that polarisation's ε₁ rises through zero and ε₂, with the free electrons' part, is 0.62.", "For light polarised in the direction in which the crystal conducts best, the ε₂ of the transitions between bands is already over 1 at 0.3 eV, the lowest energy that is looked at, so no onset is given. A clear window, in which it stays under 1 just above the plasmon, is looked for only where the plasmon lies under 5 eV.", "At 633 nm, depending on the polarisation, the reflectance runs from 65 to 68%, a contrast of 3 points.", "The absorption of a small sphere of it in water has no strong, clear peak between 0.5 and 5 eV, but rises to 61 μm² per μm³ by 5 eV. The sphere's plasmon needs ε₁ near −3.5 and a small ε₂.", "From 1.27 eV to 1.93 eV, ε₁ is negative for one polarisation and positive for another. But to count as hyperbolic it has to be larger in size than ε₂ in both, and no such range is 0.05 eV wide. Within that stretch it comes nearest at 1.83 eV, where ε is −3.4 + 41i nearly perpendicular to the bc plane and 3.1 + 37i along b."]}, "run_times": {"this_property": ["r²SCAN single point with independent-particle optics (13 atoms, 375 k-points, 145 bands, k·p interpolation between the k-points): 61 s on 16 vCPUs (AMD EPYC)."]}}